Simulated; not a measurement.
{"formula": "HfZr2Au4Sn4", "space_group": "I-42m", "property": "electric field gradients and quadrupole couplings", "method": {"name": "r²SCAN", "program": "dft", "known_error": "These runs use's own PAW data, which differ from the ground state's."}, "notes": ["The gradients are for atoms at rest. Vzz is the tensor's principal value of largest size. A coupling is the size of eQVzz/h, for the isotope's tabulated quadrupole moment Q (Stone, IAEA, INDC(NDS)-0833, 2021). A site's number counts its element's sites in the structure's order.", "Spin–orbit coupling is left out, which can move the gradients at and beside Hf, Au and Sn. In our tests it moved some heavy elements' by next to nothing, and Bi's in Bi₂Se₃ by over half.", "The remaining notes are on the crystal's structure and ground state.", "In an intermetallic compound, boride, carbide or silicide of a transition metal, the gap in r²SCAN can be too wide as well as too narrow."], "caution": "Some of these results are doubtful; see the notes after them.", "structure": {"cell": {"a": 6.431, "c": 12.877}, "sites": [["Hf", "2a", 0, 0, 0], ["Zr", "4d", 0, 0.5, 0.25], ["Au", "8i", 0.2375, 0.2375, 0.1267], ["Sn", "4c", 0, 0.5, 0], ["Sn", "4e", 0, 0, 0.2661]], "relaxed_in": "r²SCAN", "starting_structure": "a calculated one from the Open Quantum Materials Database"}, "values": {"sites": {"Hf": {"Vzz_1e21_V_per_m2": 0.174, "asymmetry": 0.0, "isotope": "177Hf", "quadrupole_coupling_size_MHz": 14.2, "highest_NQR_line_MHz": 3.04}, "Zr": {"Vzz_1e21_V_per_m2": -0.38, "asymmetry": 0.0, "isotope": "91Zr", "quadrupole_coupling_size_MHz": 1.63, "highest_NQR_line_MHz": 0.489}, "Au": {"Vzz_1e21_V_per_m2": 6.18, "asymmetry": 0.49, "Vzz_axis": "at 61° to its shortest bond (to Hf)", "isotope": "197Au", "quadrupole_coupling_size_MHz": 81.8, "highest_NQR_line_MHz": 42.5}, "Sn1": {"Vzz_1e21_V_per_m2": 12.1, "asymmetry": 0.12}, "Sn2": {"Vzz_1e21_V_per_m2": -12.4, "asymmetry": 0.82}}}, "ground_state": {"method": "r²SCAN", "program": "dft", "energy_above_hull_meV_per_atom": 0, "magnetic_order": "none"}, "notes_on_the_results": {"notes": ["By Löwdin's projections in the DFT code, Au's d orbitals hold 9.48 electrons, and dxy + dx²−y² − (dxz + dyz)/2 − dz² is −0.09, with z along the axis of Vzz. These counts move charge from anions to cations, so they compare only between sites with like neighbours, and to about 0.03 electron. A positive imbalance makes Vzz more positive, but uneven p orbitals, which aren't counted, often outweigh it.", "The gradient at Au is less sure than the known error says. Those of linear gold(I) were 11 to 38% too small, and those of square-planar gold(III) up to 1.9 mm/s off, most of all where the measured one is near zero.", "Where the asymmetry is near 1, Vzz's sign and axis say little."]}, "run_times": {"this_property": ["r²SCAN single point with electric field gradients (11 atoms, 147 k-points): 21 s on 4 vCPUs (Intel Xeon).", "r²SCAN single point (11 atoms, 147 k-points): 26 s on 4 vCPUs (AMD EPYC).", "Together these used 3.1 vCPU-minutes."]}}